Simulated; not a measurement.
{"formula": "Ba5Ti2N6", "space_group": "P-1", "property": "Seebeck coefficient against doping and temperature", "of": {"carriers": "holes"}, "method": {"name": "Boltzmann equation at a constant relaxation time, on HSE06's bands with spin–orbit coupling, as our own script fitted them to its levels and r²SCAN's", "program": "The DFT code and BoltzTraP2 26.3.1", "known_error": "In our only tests with gaps over 1 eV in r²SCAN, on three oxides and TiCoSb, whose gaps reach 2.2 eV, it fell short of all 14 measured coefficients, typically by a third. Our checks add no k-points between the lines that a note describes, so a value can occasionally be off by several times what they show, above all where many bands cross near an edge, as in a supercell."}, "notes": ["Each mass is that of one parabolic band with as many holes and the same conductivity or Seebeck coefficient.", "The values without an axis are for grains of all orientations side by side. In so low a symmetry the axes are the conductivity's principal ones, which are found anew at each doping and temperature.", "While one sign of carrier conducts, the coefficient depends on how the relaxation time changes with energy, and not on its length. The second set of values has scattering in proportion to the density of states, which in doped crystals missed measurements by more, nearly always falling short, and sometimes had the wrong sign.", "The highest power factor is sought among the dopings of 10¹⁷ to 10²¹ per cm³ that give the coefficient the carriers' own sign, and leave the Fermi level within 0.5 eV of the gap.", "Doping only moves the Fermi level in the static crystal's bands, which is crude at 10²¹ per cm³. Phonon drag and polarons are left out, and whether the crystal can be so doped or so heated isn't calculated.", "The remaining notes are on the crystal's structure and ground state.", "The gap in r²SCAN is typically 20 to 30% too narrow, by our tests."], "values": {"net_doping_per_cm3": [1e+18, 1e+19, 1e+20, 1e+21], "seebeck_coefficient_microvolt_per_K": {"300 K": [709, 510, 312, 115], "600 K": [759, 560, 362, 162], "900 K": [785, 586, 388, 187]}, "seebeck_coefficient_with_scattering_by_density_of_states_microvolt_per_K": {"300 K": [682, 484, 288, 106], "600 K": [750, 552, 354, 159], "900 K": [781, 583, 384, 186]}, "seebeck_coefficient_by_axis_microvolt_per_K": {"best conducting": {"300 K": [694, 496, 297, 102], "600 K": [752, 554, 356, 170], "900 K": [791, 592, 394, 196]}, "second": {"300 K": [736, 537, 339, 139], "600 K": [771, 573, 373, 157], "900 K": [778, 579, 380, 175]}, "third": {"300 K": [704, 506, 306, 103], "600 K": [753, 554, 356, 158], "900 K": [785, 586, 388, 190]}}, "conductivity_over_relaxation_time_1e18_per_ohm_m_s": {"300 K": [0.0083, 0.083, 0.82, 7.0], "600 K": [0.0061, 0.061, 0.6, 5.3], "900 K": [0.0048, 0.048, 0.47, 4.3]}, "conductivity_over_relaxation_time_by_axis_1e18_per_ohm_m_s": {"best conducting": {"300 K": [0.012, 0.12, 1.2, 9.2], "600 K": [0.0078, 0.078, 0.77, 6.9], "900 K": [0.0062, 0.062, 0.61, 5.7]}, "second": {"300 K": [0.0072, 0.072, 0.72, 7.1], "600 K": [0.0063, 0.063, 0.63, 5.7], "900 K": [0.005, 0.05, 0.5, 4.4]}, "third": {"300 K": [0.0058, 0.058, 0.57, 4.6], "600 K": [0.004, 0.04, 0.4, 3.4], "900 K": [0.0031, 0.031, 0.31, 2.8]}}, "fermi_level_below_the_valence_band_top_eV": {"300 K": [-0.16, -0.1, -0.04, 0.04], "600 K": [-0.36, -0.25, -0.12, 0.01], "900 K": [-0.59, -0.41, -0.23, -0.03]}, "conductivity_mass_in_electron_masses": {"300 K": [3.4, 3.4, 3.4, 4.0], "600 K": [4.7, 4.7, 4.7, 5.3], "900 K": [5.9, 5.9, 6.0, 6.6]}, "seebeck_mass_in_electron_masses": {"300 K": [5.3, 5.3, 5.2, 4.3], "600 K": [3.9, 3.9, 3.9, 3.4], "900 K": [3.2, 3.2, 3.2, 2.9]}, "highest_power_factor_over_relaxation_time_1e10_W_per_m_K2_s": {"300 K": 12, "600 K": 15, "900 K": 15}, "doping_at_that_power_factor_per_cm3": {"300 K": 4e+20, "600 K": 7e+20, "900 K": 9e+20}, "seebeck_coefficient_at_that_power_factor_microvolt_per_K": {"300 K": 183, "600 K": 189, "900 K": 194}, "gap_of_these_bands_eV": 2.41}, "structure": {"cell": {"a": 6.546, "b": 9.455, "c": 9.835, "alpha": 106.36, "beta": 101.71, "gamma": 108.93}, "sites": [["Ba", "2i", 0.0369, 0.224, 0.047], ["Ba", "2i", 0.1588, 0.3626, 0.446], ["Ba", "2i", 0.1934, 0.4834, 0.8593], ["Ba", "2i", 0.2071, 0.9464, 0.3973], ["Ba", "2i", 0.4248, 0.0906, 0.8753], ["Ti", "2i", 0.4452, 0.6529, 0.3081], ["Ti", "2i", 0.469, 0.7426, 0.7081], ["N", "2i", 0.2331, 0.7453, 0.795], ["N", "2i", 0.2432, 0.6623, 0.1491], ["N", "2i", 0.2548, 0.1986, 0.6659], ["N", "2i", 0.2632, 0.0665, 0.1767], ["N", "2i", 0.3746, 0.7175, 0.4964], ["N", "2i", 0.4557, 0.4369, 0.2734]], "relaxed_in": "r²SCAN", "starting_structure": "a calculated one from the Materials Project"}, "ground_state": {"method": "r²SCAN", "program": "dft", "energy_above_hull_meV_per_atom": 0, "magnetic_order": "none"}, "notes_on_the_results": {"notes": ["The bands are r²SCAN's, corrected by a fit to HSE06's own levels at 49 k-points. Near the edges the fit misses a point that is left out of it by about 5 meV, on average.", "The bands have a gap of 2.41 eV, against a gap of 1.82 eV in r²SCAN with spin–orbit coupling.", "Within 0.3 eV of their top, the valence bands have maxima at the zone-boundary point k = (0, 0, 0.5) (one valley), at the zone-boundary point k = (0.5, 0, −0.5) (one valley, 0.02 eV lower), at a point near k = (−0.42, 0.02, 0.29) (2 valleys, 0.08 eV lower), at a point near k = (0.18, 0.08, 0.19) (2 valleys, 0.10 eV lower) and further off at other points. Here k is in the reciprocal axes of the conventional cell. Valleys with a barrier of under 15 meV between them count as one. Where two bands cross, the interpolation can make the crossing look like a valley.", "The sums count the calculated bands' states within 1.2 eV of the band edges, with BoltzTraP2's limit on the Fermi function's argument (fd._FD_XMAX) set to 60. For the second set, our script finds the mean squared velocity at each energy in bins of 0.005 meV, on up to eight randomly shifted k-meshes.", "BoltzTraP2 interpolated the bands from 1,140 k-points that symmetry leaves distinct, and misses further points near the edges by about 1 meV. The crystal's lattice planes lie up to 8.9 Å apart, so each k-point near a band edge was put on a line of 16 across the zone, at right angles to those planes. As a check, the sums were repeated with lines of half as many, and with a Fourier series that is smoother from one line to the next, each time with other random shifts. That changes the given tables of Seebeck coefficients and conductivities by 2% or less, with a coefficient's size taken as at least 86 μV/K and at most 500."]}, "run_times": {"this_property": ["r²SCAN+SOC single point with band energies, 6 runs (26 atoms, 24 k-points): from 28 s (bands at 7 k-points) to 1.9 min (bands at 64 k-points) on 16 vCPUs (AMD EPYC), summing to 7.4 min.", "Gaussian-process model of a hybrid's correction to the bands, 4 runs: 1 to 3 s each on 4 vCPUs (AMD EPYC), summing to 8 s.", "HSE06+SOC single point with band energies, 7 runs (26 atoms, 12 k-points, bands at 6 k-points, light settings): 1.7 to 2.1 min each on 32 vCPUs (AMD EPYC), summing to 13 min.", "r²SCAN+SOC single point with band energies, 13 runs (26 atoms, 24 k-points): from 79 s to 11 min (both of those: bands at 72 k-points) on 16 vCPUs (Intel Xeon), summing to 49 min.", "BoltzTraP2, band interpolation and Boltzmann transport, 3 runs (26 atoms, 22 bands): from 13 s (572 irreducible k-points) to 19 s (1,140 irreducible k-points) on 4 vCPUs (AMD EPYC), summing to 51 s.", "BoltzTraP2, band interpolation and search for valleys (26 atoms, 22 bands, 213 irreducible k-points): 2 s on 4 vCPUs (AMD EPYC).", "Together these used 22 vCPU-hours."]}}